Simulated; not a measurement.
{"series": "O on As's site in GaAs, at each charge, as a scatterer of heat", "what_changes": "the charge", "about": "These values are gathered from the members' own records, and the series may have further members that aren't given here. A pair of members is compared in the methods that have both. The methods disagree on it if two put it in opposite orders, each by more than any stated margin, and it's otherwise too close to tell if one is within that margin. Signs are counted likewise. A percentage is null where the mean size is within the margin. Agreement between methods doesn't show that they're right.", "quantities": [{"quantity": "the thermal resistivity that 1e20 defects per cm³ add at 300 K, in m K/kW", "methods_and_checks": ["Each value is from VASP's force constants in that method, our T-matrix for one defect, and phono3py's Boltzmann equation, with our own sum over the three lowest branches. HSE06 and PBEsol take part of their force constants from r²SCAN, so the three aren't independent. Scattering by free carriers is left out, and for dopants that give them the measured added resistivity is typically four times r²SCAN's. For other impurities r²SCAN's is typically off by a factor of 1.6, either way. Both missed our pass mark of 1.5. Defects nearly always lower the conductivity, so the tally of signs says little here."], "members": [{"member": "a charge of +1", "r²SCAN": 21.9, "HSE06": 20.1, "PBEsol": 27.0}, {"member": "a charge of 0", "note": "In r²SCAN the guest has moved 0.6 Å off the site of the As that it replaces, so it isn't a plain substitution.", "r²SCAN": 23.6, "HSE06": 22.1}, {"member": "a charge of −1", "note": "It's rough in r²SCAN and PBEsol, for a reason that its own record gives. In r²SCAN the guest has moved 0.8 Å off the site of the As that it replaces, so it isn't a plain substitution.", "r²SCAN": 42.4, "HSE06": 39.1, "PBEsol": 53.3}], "agreement": {"all methods": {"on_each_member's_sign": {"agree": 3, "disagree": 0}, "on_each_pair's_order": {"agree": 3, "disagree": 0}}, "HSE06 against r²SCAN": {"on_each_member's_sign": {"agree": 3, "disagree": 0}, "on_each_pair's_order": {"agree": 3, "disagree": 0}, "mean_difference": -2.2, "mean_absolute_difference_as_percent_of_the_mean_size": 7.5, "mean_absolute_difference_in_changes_between_members_as_percent_of_their_mean_size": 8.8}, "PBEsol against r²SCAN": {"on_each_member's_sign": {"agree": 2, "disagree": 0}, "on_each_pair's_order": {"agree": 1, "disagree": 0}, "mean_difference": 8.0, "mean_absolute_difference_as_percent_of_the_mean_size": 24.9, "mean_absolute_difference_in_changes_between_members_as_percent_of_their_mean_size": 28.3}}}, {"quantity": "the fall in the conductivity, as a mean over directions, at 300 K with 1e20 defects per cm³, in per cent", "methods_and_checks": ["Each value is from VASP's force constants in that method, our T-matrix for one defect, and phono3py's Boltzmann equation, with our own sum over the three lowest branches. HSE06 and PBEsol take part of their force constants from r²SCAN, so the three aren't independent. Scattering by free carriers is left out, and for dopants that give them the measured added resistivity is typically four times r²SCAN's. For other impurities r²SCAN's is typically off by a factor of 1.6, either way. Both missed our pass mark of 1.5. Defects nearly always lower the conductivity, so the tally of signs says little here."], "members": [{"member": "a charge of +1", "r²SCAN": 48.6, "HSE06": 48.5, "PBEsol": 49.9}, {"member": "a charge of 0", "note": "In r²SCAN the guest has moved 0.6 Å off the site of the As that it replaces, so it isn't a plain substitution.", "r²SCAN": 50.4, "HSE06": 51.0}, {"member": "a charge of −1", "note": "It's rough in r²SCAN and PBEsol, for a reason that its own record gives. In r²SCAN the guest has moved 0.8 Å off the site of the As that it replaces, so it isn't a plain substitution.", "r²SCAN": 64.7, "HSE06": 64.7, "PBEsol": 66.3}], "agreement": {"margin": 1.0, "all methods": {"on_each_member's_sign": {"agree": 3, "disagree": 0}, "on_each_pair's_order": {"agree": 3, "disagree": 0}}, "HSE06 against r²SCAN": {"on_each_member's_sign": {"agree": 3, "disagree": 0}, "on_each_pair's_order": {"agree": 3, "disagree": 0}, "mean_difference": 0.167, "mean_absolute_difference_as_percent_of_the_mean_size": 0.4, "mean_absolute_difference_in_changes_between_members_as_percent_of_their_mean_size": 4.3}, "PBEsol against r²SCAN": {"on_each_member's_sign": {"agree": 2, "disagree": 0}, "on_each_pair's_order": {"agree": 1, "disagree": 0}, "mean_difference": 1.45, "mean_absolute_difference_as_percent_of_the_mean_size": 2.6, "mean_absolute_difference_in_changes_between_members_as_percent_of_their_mean_size": 1.9}}}, {"quantity": "the guest's mean stiffness against being moved alone, as a change in per cent from that of the atom that it replaces", "methods_and_checks": ["Each value is from VASP's force constants in that method, our T-matrix for one defect, and phono3py's Boltzmann equation, with our own sum over the three lowest branches. HSE06 and PBEsol take part of their force constants from r²SCAN, so the three aren't independent. Scattering by free carriers is left out, and for dopants that give them the measured added resistivity is typically four times r²SCAN's. For other impurities r²SCAN's is typically off by a factor of 1.6, either way. Both missed our pass mark of 1.5."], "members": [{"member": "a charge of +1", "r²SCAN": -32.0, "HSE06": -31.0, "PBEsol": -30.0}, {"member": "a charge of 0", "note": "In r²SCAN the guest has moved 0.6 Å off the site of the As that it replaces, so it isn't a plain substitution.", "r²SCAN": -35.0, "HSE06": -33.0}, {"member": "a charge of −1", "note": "It's rough in r²SCAN and PBEsol, for a reason that its own record gives. In r²SCAN the guest has moved 0.8 Å off the site of the As that it replaces, so it isn't a plain substitution.", "r²SCAN": -19.0, "HSE06": -19.0, "PBEsol": -19.0}], "agreement": {"margin": 2.0, "all methods": {"on_each_member's_sign": {"agree": 3, "disagree": 0}, "on_each_pair's_order": {"agree": 2, "disagree": 0, "too_close_to_tell": 1}}, "HSE06 against r²SCAN": {"on_each_member's_sign": {"agree": 3, "disagree": 0}, "on_each_pair's_order": {"agree": 2, "disagree": 0, "too_close_to_tell": 1}, "mean_difference": 1.0, "mean_absolute_difference_as_percent_of_the_mean_size": 3.5, "mean_absolute_difference_in_changes_between_members_as_percent_of_their_mean_size": 12.5}, "PBEsol against r²SCAN": {"on_each_member's_sign": {"agree": 2, "disagree": 0}, "on_each_pair's_order": {"agree": 1, "disagree": 0}, "mean_difference": 1.0, "mean_absolute_difference_as_percent_of_the_mean_size": 3.9, "mean_absolute_difference_in_changes_between_members_as_percent_of_their_mean_size": 15.4}}}]}